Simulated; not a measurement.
{"formula": "MgZn3", "space_group": "P6_3/mmc", "property": "relaxed structure and formation energy", "method": {"name": "r²SCAN", "program": "dft", "known_error": "On alloys and other crystals with few anions or none in our tests, it missed measured formation enthalpies by 0.05 eV per atom and volumes by 1.5% on average. Its competing phases and elements may have used any of our builds. Put on one zero, their energies agreed within 0.13 meV per atom in nine of ten, but about one magnetic run in fifty ended in another state."}, "notes": ["A learned potential took the relaxation's first steps, and DFT finished it. No distortion of lower symmetry was looked for, except any that an order of spins or orbitals brings, so the crystal may be unstable against one.", "The hull is built from a list of measured and predicted phases of these elements, in the same method. Most of those were relaxed by a learned potential and then loosely by DFT, which in a few left the potential's cell as it was.", "The states at the Fermi level are averaged over about 0.1 eV.", "A label such as Zn1 counts that element's sites, in the structure's order.", "The formation energy is relative to hcp Mg and hcp Zn."], "caution": "Some of these results are doubtful; see the notes after them.", "structure": {"cell": {"a": 4.292, "c": 8.08}, "sites": [["Mg", "2c", "1/3", "2/3", 0.25], ["Zn", "2a", 0, 0, 0], ["Zn", "4f", "1/3", "2/3", 0.5882]], "relaxed_in": "r²SCAN", "before_relaxation": {"source": "a calculated one from the Alexandria database", "space_group": "P6_3/mmc", "cell": {"a": 4.38, "c": 8.113}, "sites": [["Mg", "2c", "1/3", "2/3", 0.25], ["Zn", "2a", 0, 0, 0], ["Zn", "4f", "1/3", "2/3", 0.59]]}}, "values": {"formation_energy_eV_per_atom": -0.078, "energy_above_hull_meV_per_atom": 50, "cohesive_energy_eV_per_atom": 1.61, "band_gap_eV": 0.0, "states_at_fermi_level_per_eV_per_atom": 0.25, "unenhanced_sommerfeld_coefficient_mJ_per_K2_per_mol_of_atoms": 0.59, "density_g_per_cm3": 5.68, "volume_Å3_per_atom": 16.12, "magnetic_order": "none", "dimensions_of_bonding": 3, "is_polar": false, "nearest_neighbours_Å": {"Zn–Zn": 2.58, "Mg–Zn": 2.73}, "neighbours": {"Mg": "14 Zn (2 at 2.73, 6 at 2.80 and 6 at 3.20 Å)", "Zn1": "6 Zn at 2.58 Å and 6 Mg at 3.20 Å", "Zn2": "7 Zn (3 at 2.58, 1 at 2.61 and 3 at 2.86 Å) and 4 Mg (1 at 2.73 and 3 at 2.80 Å)"}, "lowest_mixture_of_other_formulas": [{"formula": "MgZn2", "space_group": "P6_3/mmc", "share_of_atoms": 0.536, "formation_energy_eV_per_atom": -0.165, "structure_is_from": "the Materials Project"}, {"formula": "Mg2Zn11", "space_group": "Pm-3", "share_of_atoms": 0.464, "formation_energy_eV_per_atom": -0.084, "structure_is_from": "the Materials Project"}], "energy_above_that_mixture_meV_per_atom": 50}, "notes_on_the_results": {"notes": ["Another structure of this formula, one from Alexandria in space group R-3m, lies 26 meV per atom below the crystal. That structure has a formation energy of −0.104 eV per atom and 15.9 Å³ per atom, and is listed with 12 atoms in its primitive cell. On its own mesh of k-points, that structure's gap is zero in r²SCAN.", "No lower state came from starting with parallel spins."]}, "run_times": {"relaxation_and_ground_state": ["The learned potential PET-MAD, first guess at the structure, which DFT may not use (8 atoms): 11 s on 4 vCPUs (Intel Xeon).", "r²SCAN single point, 5 runs (8 atoms): from 6 s (320 k-points, light settings) to 11 s (864 k-points) on 4 vCPUs (Intel Xeon), summing to 42 s.", "r²SCAN relaxation (8 atoms, 405 k-points, 6 steps): 12 s on 4 vCPUs (Intel Xeon).", "r²SCAN relaxation (8 atoms, 864 k-points, 4 steps): 3 s on 16 vCPUs (AMD EPYC).", "r²SCAN single point with band energies (8 atoms, 405 k-points, bands at 147 k-points): 14 s on 4 vCPUs (Intel Xeon).", "Together these used 6.1 vCPU-minutes."]}}